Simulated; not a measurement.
{"formula": "BaCrF5", "space_group": "C2/c", "property": "magnetic ordering temperature, exchange couplings and magnons", "method": {"name": "r²SCAN+U (U = 1 eV on Cr) fit to collinear orders' energies, with a classical Monte Carlo", "program": "The DFT code and UppASD 6.0.2", "known_error": "On oxides and fluorides with a U it was mostly too low, and came within a quarter of the measured ordering temperature for 7 of 9 in our first test but only 1 of 11 in a second, where it gave 0.1 to 2 times the measured one, and it was far too high for a ferromagnetic iodide."}, "notes": ["These values belong to the calculated collinear order, which may well not be the real one, and another order would have others.", "The couplings are from the energies of collinear orders, with the relaxed crystal held. 15 runs were made, in cells of up to 28 atoms. The k-meshes have 20 to 45 points.", "The model leaves out anisotropy, which can hold a collinear order against a small gain.", "The Curie–Weiss temperature is much rougher than an ordering temperature, and can have the wrong sign where couplings compete.", "A coupling's neighbours are the number of such pairs that an atom of its first site has, on average.", "With the same couplings, quantum spins S would have mean-field and Curie–Weiss temperatures (S + 1)/S times as large as these classical ones.", "With a U the couplings and magnons may still be too strong. Classical spins order too low, which can hide that in the temperature.", "The remaining notes are on the crystal's structure and ground state.", "In our tests on five chlorides and bromides, the gap in r²SCAN with a U was up to 1.5 eV too narrow. We have tested no fluoride, whose gap may be several eV too narrow.", "r²SCAN+U can choose the wrong magnetic order, or give one to a crystal that really has none."], "caution": "Some of these results are doubtful; see the notes after them.", "values": {"neel_temperature_K": null, "mean_field_temperature_K": null, "curie_weiss_temperature_K": -11, "model_keeps_the_order": false, "magnon_bandwidth_meV": null, "mean_spins_with_what_they_induce_μB": {"Cr": 3.0}, "chief_couplings": [{"pair": "Cr–Cr", "distance_Å": 3.93, "neighbours": 2, "spins": "opposed", "J_meV": -1.47}, {"pair": "Cr–Cr", "distance_Å": 5.93, "neighbours": 2, "spins": "parallel", "J_meV": -0.01}, {"pair": "Cr–Cr", "distance_Å": 5.93, "neighbours": 2, "spins": "parallel", "J_meV": 0.0}, {"pair": "Cr–Cr", "distance_Å": 6.02, "neighbours": 4, "spins": "opposed", "J_meV": 0.0}, {"pair": "Cr–Cr", "distance_Å": 7.08, "neighbours": 2, "spins": "parallel", "J_meV": 0.01}, {"pair": "Cr–Cr", "distance_Å": 7.86, "neighbours": 2, "spins": "parallel", "J_meV": 0.04}]}, "structure": {"cell": {"a": 9.517, "b": 7.082, "c": 7.863, "beta": 112.54}, "sites": [["Ba", "4e", 0, 0.4514, 0.25], ["Cr", "4a", 0, 0, 0], ["F", "4e", 0, 0.0547, 0.25], ["F", "8f", 0.0207, 0.2661, -0.0267], ["F", "8f", 0.2119, 0.0296, 0.6017]], "relaxed_in": "r²SCAN+U (U = 1 eV on Cr)", "starting_structure": "a calculated one from the Open Quantum Materials Database"}, "ground_state": {"method": "r²SCAN+U", "program": "dft", "energy_above_hull_meV_per_atom": 95, "magnetic_order": "antiferromagnetic"}, "notes_on_the_results": {"notes": ["They are fitted to E = −Σ J e·e over pairs of unit vectors, so a positive J favours parallel spins. There are 6 couplings, out to 7.9 Å, which take in those of longer bonds. The fit misses the energies by 0.00 meV per spin, where those energies span 3.0 meV per spin.", "All of one atom's couplings add up to: Cr +3.00 meV. In such a sum each counts as positive where it favours this order. In the model, parallel spins lie 2.9 meV per spin above this order, with the structure held.", "Cooled in UppASD, the model ends in another collinear order, 0.04 meV per spin below this order. That gain is 2.8% of the cooled state's energy. In that state the Cr–Cr pairs at 5.93 Å that are parallel in this order have a mean cosine of −1.00, and the Cr–Cr pairs at 6.02 Å that are opposed in this order have a mean cosine of +1.00.", "In a classical Monte Carlo (UppASD) the cooled state orders at 2.4 K, against 12 K in mean field. Since that state isn't the collinear order that was calculated, neither of its temperatures is given as a value. Its couplings of over a twentieth of the strongest join the spins only into chains. The Monte Carlo's figure then rests on what little holds the order together, and on the shape of the sample that was simulated, so it isn't given as a value. Whether and where the real crystal orders would also depend on quantum fluctuations and on the anisotropy, which is left out.", "The remaining notes are on the crystal's structure and ground state.", "The crystal's relaxation moved far from the starting structure.", "The crystal lies 95 meV per atom above another structure of this formula, one from the Materials Project in space group P2_12_12_1.", "In rougher runs, whose k-points may differ, another magnetic order lies only 2.9 meV per Cr above the one that is given, and has a gap in r²SCAN+U that is about 0.4 eV narrower."]}, "run_times": {"this_property": ["r²SCAN+U single point, 14 runs (spin-polarised): from 8 s (28 atoms, 24 k-points) to 27 s (28 atoms, 30 k-points) on 16 vCPUs, summing to 4.3 min.", "r²SCAN+U single point (14 atoms, 45 k-points, spin-polarised): 31 s on 4 vCPUs (Intel Xeon).", "UppASD, classical Heisenberg Monte Carlo temperature scan with the model's ground state (2 spins and 14 couplings per cell, supercells of some thousands of spins): 23 s on 16 vCPUs (AMD EPYC).", "Together these used 77 vCPU-minutes."]}}